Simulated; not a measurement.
{"formula": "La4AuGa", "space_group": "P2_1/m", "property": "relaxed structure and formation energy", "method": {"name": "r²SCAN", "program": "dft", "known_error": "On alloys and other crystals with few anions or none in our tests, it missed measured formation enthalpies by 0.05 eV per atom and volumes by 1.5% on average. Its competing phases and elements may have used any of our builds. Put on one zero, their energies agreed within 0.13 meV per atom in nine of ten, but about one magnetic run in fifty ended in another state."}, "notes": ["DFT took every step of the relaxation. No distortion of lower symmetry was looked for, except any that an order of spins or orbitals brings, so the crystal may be unstable against one.", "The values with spin–orbit coupling rest on a further run, with no atom moved and the spins started along c. All the others leave it out.", "The hull is built from a list of measured and predicted phases of these elements, in the same method. Most of those were relaxed by a learned potential and then loosely by DFT, which in a few left the potential's cell as it was.", "In our tests the cohesive energies of 22 transition metals missed by 0.4 eV per atom on average, and a compound carries its elements' errors in proportion.", "The states at the Fermi level are averaged over about 0.1 eV.", "A label such as La1 counts that element's sites, in the structure's order.", "The formation energy is relative to double hcp La, fcc Au and α-Ga.", "Our list of phases has no other structure of this formula, so none was compared."], "caution": "Some of these results are doubtful; see the notes after them.", "values": {"formation_energy_eV_per_atom": -0.48, "energy_above_hull_meV_per_atom": 85, "cohesive_energy_eV_per_atom": 4.14, "band_gap_eV": 0.0, "states_at_fermi_level_per_eV_per_atom": 0.96, "unenhanced_sommerfeld_coefficient_mJ_per_K2_per_mol_of_atoms": 2.25, "density_g_per_cm3": 7.49, "volume_Å3_per_atom": 30.39, "magnetic_order": "ferromagnetic", "kind_of_order_is_decided_in_this_method": false, "net_moment_μB_per_formula_unit": 0.65, "formation_energy_with_spin_orbit_eV_per_atom": -0.488, "band_gap_with_spin_orbit_eV": 0.0, "states_at_fermi_level_with_spin_orbit_per_eV_per_atom": 0.95, "dimensions_of_bonding": 3, "is_polar": false, "nearest_neighbours_Å": {"La–Au": 3.0, "La–Ga": 3.09, "La–La": 3.18}, "neighbours": {"La1": "4 Au (1 at 3.03, 1 at 3.16 and 2 at 3.52 Å), 1 Ga at 3.10 Å and 2 La at 3.81 Å", "La2": "1 Au at 3.00 Å, 3 Ga (1 at 3.09 and 2 at 3.44 Å) and 6 La (2 at 3.42, 2 at 3.64 and 2 at 3.73 Å)", "La3": "7 La at 3.18 to 3.88 Å, 3 Ga (2 at 3.28 and 1 at 3.74 Å) and 2 Au at 3.32 and 3.74 Å", "Au": "9 La at 3.00 to 3.74 Å", "Ga": "10 La at 3.09 to 3.74 Å"}, "shortest_distances_of_other_pairs_Å": {"Au–Au": 3.96}, "lowest_mixture_of_other_formulas": [{"formula": "La2Au", "space_group": "Pnma", "share_of_atoms": 0.5, "formation_energy_eV_per_atom": -0.632, "structure_is_from": "the Materials Project"}, {"formula": "La5Ga3", "space_group": "P4/ncc", "share_of_atoms": 0.333, "formation_energy_eV_per_atom": -0.557, "structure_is_from": "the Materials Project"}, {"formula": "La3Ga", "space_group": "P2_1/c", "share_of_atoms": 0.167, "formation_energy_eV_per_atom": -0.38, "structure_is_from": "our own calculations"}], "energy_above_that_mixture_meV_per_atom": 85, "lower_form_from_a_second_start": {"space_group": "P2_1/m", "cell": {"a": 5.449, "b": 7.277, "c": 9.074, "beta": 96.79}, "sites": [["La", "2e", 0.1955, 0.25, 0.0648], ["La", "2e", 0.7842, 0.25, 0.6104], ["La", "4f", 0.3103, 0.5169, 0.7161], ["Au", "2e", 0.6789, 0.25, 0.938], ["Ga", "2e", 0.2355, 0.25, 0.4171]]}}, "structure": {"cell": {"a": 6.06, "b": 6.76, "c": 9.173, "beta": 103.9}, "sites": [["La", "2e", 0.1986, 0.25, 0.0524], ["La", "2e", 0.6919, 0.25, 0.66], ["La", "4f", 0.2242, 0.5148, 0.6905], ["Au", "2e", 0.662, 0.25, 0.9817], ["Ga", "2e", 0.2635, 0.25, 0.3976]], "relaxed_in": "r²SCAN", "before_relaxation": {"source": "a calculated one from the Alexandria database", "space_group": "P2_1/m", "cell": {"a": 6.049, "b": 6.787, "c": 9.164, "beta": 103.92}, "sites": [["La", "2e", 0.1963, 0.25, 0.0532], ["La", "2e", 0.696, 0.25, 0.6557], ["La", "4f", 0.228, 0.5135, 0.6928], ["Au", "2e", 0.6605, 0.25, 0.9787], ["Ga", "2e", 0.2599, 0.25, 0.3987]]}}, "notes_on_the_results": {"notes": ["A second start reached a lower form with another magnetic state, so the kind of order isn't decided.", "Started from a learned potential's guess instead, DFT relaxes the crystal into another form, with space group P2_1/m and 29.77 Å³ per atom, which is 32 meV per atom lower, and which the energy above the hull doesn't count. That form has no moments.", "Neighbours in that form: La1 has 4 Au (1 at 2.91, 1 at 3.00 and 2 at 3.70 Å), 1 Ga at 3.18 Å and 6 La (2 at 3.58, 2 at 3.83 and 2 at 3.96 Å). La2 has 1 Au at 3.09 Å, 4 Ga (1 at 3.19, 1 at 3.28 and 2 at 3.65 Å) and 6 La (2 at 3.40, 2 at 3.46 and 2 at 3.50 Å). La3 has 2 Au at 3.30 and 3.56 Å, 3 Ga (1 at 3.32, 1 at 3.34 and 1 at 3.51 Å) and 8 La at 3.39 to 3.96 Å. Au has 9 La at 2.91 to 3.70 Å. Ga has 11 La at 3.18 to 3.65 Å.", "The other values and the later notes are of the crystal, and not of that form.", "DFT often gives a metal weak moments that the real one lacks, so this one's may not be real."]}, "run_times": {"relaxation_and_ground_state": ["The learned potential PET-MAD, first guess at the structure, which DFT may not use (12 atoms): 16 s on 4 vCPUs (AMD EPYC).", "r²SCAN single point, 4 runs (12 atoms): from 19 s (90 k-points, light settings) to 35 s (30 k-points, spin-polarised) on 4 vCPUs (AMD EPYC), summing to 1.8 min.", "r²SCAN single point, 28 runs: from 15 s to 77 s (both of those: 12 atoms, 90 k-points, spin-polarised, light settings) on 16 vCPUs (AMD EPYC), summing to 15 min.", "r²SCAN relaxation, 5 runs (12 atoms): from 27 s (112 k-points, 8 steps) to 2.7 min (112 k-points, spin-polarised, 7 steps) on 16 vCPUs (AMD EPYC), summing to 7.2 min.", "r²SCAN single point with band energies (12 atoms, 240 k-points, bands at 201 k-points, spin-polarised): 1.7 min on 16 vCPUs (AMD EPYC).", "r²SCAN single point with density of states (12 atoms, 60 k-points, 480-point k-mesh for the density of states, spin-polarised): 60 s on 16 vCPUs (AMD EPYC).", "r²SCAN+SOC single point with density of states (12 atoms, 60 k-points, 480-point k-mesh for the density of states): 3.6 min on 16 vCPUs (AMD EPYC).", "Together these used 7.6 vCPU-hours."]}}